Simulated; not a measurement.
{"formula": "Rb2AlBr5", "space_group": "I4mm", "property": "effective masses", "method": {"name": "r²SCAN+rVV10 without spin–orbit coupling or phonons, as the bare bands' conductivity masses, averaged over each edge's carriers at 300 K", "program": "The DFT code and BoltzTraP2 26.3.1", "known_error": "In our tests against HSE06 with spin–orbit coupling, r²SCAN's mean masses were 8% off for the electrons of 12 semiconductors and 13% off for the holes of nine, which were mostly too light."}, "notes": ["A carrier's mass is the harmonic mean over directions.", "The distance to the next band is the least at one k-point, among the states within 0.1 eV of the edge.", "The remaining notes are on the crystal's structure and ground state.", "The gap of a halide in r²SCAN+rVV10 is typically 25 to 35% too narrow, by our tests."], "values": {"electron_mass_mₑ": 0.5, "electron_masses_by_direction_mₑ": {"in the ab plane": 0.45, "along c": 0.63}, "electron_density_of_states_mass_mₑ": 0.49, "effective_density_of_conduction_states_at_300_K_per_cm3": 8.6e+18, "conduction_bottom_at": "Γ", "distance_to_the_next_conduction_band_eV": 1.27, "hole_mass_mₑ": 2.0, "hole_masses_by_direction_mₑ": {"in the ab plane": 1.4, "along c": 28}, "hole_density_of_states_mass_mₑ": 2.9, "effective_density_of_valence_states_at_300_K_per_cm3": 1.2e+20, "valence_top_at": "Γ", "distance_to_the_next_valence_band_eV": 0.17}, "structure": {"cell": {"a": 7.635, "c": 9.621}, "sites": [["Rb", "4b", 0, 0.5, 0], ["Al", "2a", 0, 0, 0.2027], ["Br", "2a", 0, 0, 0.962], ["Br", "8c", 0.2231, 0.2231, 0.2548]], "relaxed_in": "r²SCAN+rVV10", "starting_structure": "a calculated one from the Alexandria database"}, "ground_state": {"method": "r²SCAN+rVV10", "program": "dft", "energy_above_hull_meV_per_atom": 42, "magnetic_order": "none"}, "run_times": {"this_property": ["r²SCAN+rVV10 single point with band energies, 2 runs (8 atoms, 45 k-points): 10 s (bands at 27 k-points) and 14 s (bands at 15 k-points) on 4 vCPUs (Intel Xeon).", "r²SCAN+rVV10 single point with band energies, 4 runs (8 atoms, 45 k-points): from 8 s (bands at 109 k-points) to 32 s (bands at 320 k-points) on 16 vCPUs, summing to 70 s.", "BoltzTraP2, band interpolation and Boltzmann transport (8 atoms, 4 bands, 268 irreducible k-points): 10 s on 4 vCPUs (AMD EPYC).", "Together these used 21 vCPU-minutes."]}}